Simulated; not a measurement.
{"formula": "Sc5O6", "space_group": "C2/m", "property": "optical response and colour of a metal", "method": {"name": "r²SCAN", "program": "dft", "known_error": "In our tests on 21 metals, its reflectance near 633 nm missed the measured one by 4 percentage points in the median, but by 19 to 28 in copper, TiN and AuAl₂, and in an earlier test by 38 in VN."}, "notes": ["The spectrum is that of independent particles, without local fields or spin–orbit coupling. The free electrons' damping isn't calculated, but taken as 0.1 eV. The transitions between bands are smeared by 0.1 eV, and their lifetimes, which would smooth peaks and dips, are left out.", "A reflectance is a flat surface's at normal incidence, and the colour is that of its mirror reflection in daylight. They and ε are means over polarisations. The film is free-standing and has that mean ε, and the sunlight is AM1.5G. The sphere is far smaller than the wavelength, and a value for a range is a mean over photon energy.", "The lowest plasmon is taken as the first energy at which ε₁ rises through zero with an ε₂ under 2, or under 5 if that zero is sharp. The strongest peak of energy loss can lie far higher."], "values": {"unscreened_plasma_energy_of_free_electrons_eV": 4.6, "least_unscreened_plasma_energy_over_polarisations_eV": 4.08, "polarisation_of_plasmon_and_onset": "in the direction in which the crystal conducts best", "lowest_plasmon_eV": 2.93, "interband_onset_eV": null, "width_of_clear_window_above_plasmon_eV": 2.54, "reflectance_percent": {"450 nm": 39, "550 nm": 69, "633 nm": 75, "650 nm": 76}, "permittivity_at_633_nm": {"ε1": -5.0, "ε2": 2.1}, "interband_ε2": {"0.5 eV": 6.2, "0.75 eV": 4.9, "1 eV": 17, "1.25 eV": 8.9, "1.5 eV": 4.6, "2 eV": 1.8, "3 eV": 0.56, "5 eV": 0.05}, "plasmonic_quality_−ε1/ε2_at_633_nm": 2.4, "colour_CIELAB": {"L*": 86, "a*": -6, "b*": 29, "C*": 29}, "sunlight_absorbed_by_an_opaque_piece_percent": 32, "daylight_through_a_10_nm_film_percent": 81, "width_of_hyperbolic_range_eV": 0.0, "absorption_of_a_small_sphere_in_water_um2_per_um3": {"400 to 700 nm": 63, "700 to 1350 nm": 8.2}, "mean_interband_ε2_from_800_to_2500_nm": 8.5}, "structure": {"cell": {"a": 5.395, "b": 9.332, "c": 5.359, "beta": 109.36}, "sites": [["Sc", "2a", 0, 0, 0], ["Sc", "4g", 0, 0.3415, 0], ["Sc", "4h", 0, 0.1666, 0.5], ["O", "4i", 0.2396, 0, 0.7514], ["O", "8j", 0.239, 0.1736, 0.239]], "relaxed_in": "r²SCAN", "starting_structure": "a calculated one from the Alexandria database"}, "ground_state": {"method": "r²SCAN", "program": "dft", "energy_above_hull_meV_per_atom": 82, "magnetic_order": "none"}, "notes_on_the_results": {"notes": ["The free electrons' plasma energy is 4.60 eV (5.1 at 37° from c, 4.5 along b and 4.1 at 18° from a). The plasmon is given for light polarised in the direction in which the crystal conducts best. With the transitions between bands, the lowest plasmon lies at 2.93 eV, where that polarisation's ε₁ rises through zero and ε₂, with the free electrons' part, is 0.47.", "Up to 8 eV, the mean ε₂ of the transitions between bands has local peaks of 16 at 1.0 eV and 1.7 at 5.7 eV. For light polarised in the direction in which the crystal conducts best, the ε₂ of the transitions between bands is already over 1 at 0.3 eV, the lowest energy that is looked at, so no onset is given. But it falls under 1 higher up. Counting only energies below 5 eV, it stays there longest from 1.79 eV, and that stretch ends at 5.47 eV. It stays under 1 from the plasmon up to 5.47 eV, which is a clear window of 2.54 eV.", "At 633 nm, by axis, ε is −5.5 + 1.6i at 35° from a, −5.2 + 2.5i along b and −4.5 + 2.3i at 15° from c. Depending on the polarisation, the reflectance runs from 69 to 84%, a contrast of 16 points by the unrounded values.", "Between 0.5 and 5 eV, a small sphere of it in water absorbs with its most prominent peak at 2.19 eV, where its cross-section for each volume is 167 μm² per μm³ and ε is −3.4 + 0.88i for the polarisation that absorbs most. The sphere's plasmon needs ε₁ near −3.5 and a small ε₂.", "From 2.88 eV to 2.97 eV, ε₁ is negative for one polarisation and positive for another. But to count as hyperbolic it has to be larger in size than ε₂ in both, and no such range is 0.05 eV wide. Within that stretch it comes nearest at 2.92 eV, where ε is −0.15 + 0.85i along b and 0.14 + 0.68i at 26° from c."]}, "run_times": {"this_property": ["r²SCAN single point with independent-particle optics (11 atoms, 8×8×8 k-mesh, 67 empty bands): 11 min on 16 vCPUs (AMD EPYC)."]}}